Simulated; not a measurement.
{"formula": "BaY2S4", "space_group": "Pnma", "property": "band gap", "method": {"name": "HSE06, without phonons or spin–orbit coupling, but for the values that name the coupling", "program": "dft", "known_error": "In our tests on 150 semiconductors to which it gave 1 to 4 eV, HSE06 missed the measured gap by 0.3 eV on average, and was up to about 1 eV too narrow in ionic ones."}, "structure": {"cell": {"a": 12.217, "b": 4.031, "c": 14.492}, "sites": [["Ba", "4c", 0.2424, 0.25, 0.1618], ["Y", "4c", 0.0678, 0.25, 0.3916], ["Y", "4c", 0.0788, 0.25, 0.8984], ["S", "4c", 0.0818, 0.25, 0.5774], ["S", "4c", 0.2925, 0.25, 0.8358], ["S", "4c", 0.3748, 0.25, 0.5234], ["S", "4c", 0.478, 0.25, 0.283]], "relaxed_in": "r²SCAN+rVV10", "starting_structure": "a calculated one from the Materials Project"}, "values": {"band_gap_eV": 2.65, "gap_type": "direct", "valence_top_at": "Γ", "conduction_bottom_at": "Γ", "least_direct_gap_eV": 2.65, "band_gap_with_spin_orbit_eV": 2.64}, "ground_state": {"method": "r²SCAN+rVV10", "program": "dft", "energy_above_hull_meV_per_atom": 0, "band_gap_eV": 2.09, "magnetic_order": "none"}, "notes_on_the_results": {"notes": ["The gap with spin–orbit coupling is HSE06's, less the 0.01 eV that the coupling takes from the gap in r²SCAN on this structure."]}, "run_times": {"this_property": ["HSE06 single point (28 atoms, 12 k-points): 24 s on 32 vCPUs (AMD EPYC).", "r²SCAN single point (28 atoms, 12 k-points): 11 s on 4 vCPUs (AMD EPYC).", "r²SCAN single point (28 atoms, 81 k-points): 13 s on 16 vCPUs (AMD EPYC).", "r²SCAN single point with band energies (28 atoms, 12 k-points, bands at 45 k-points): 17 s on 16 vCPUs (AMD EPYC).", "r²SCAN single point with band energies (28 atoms, 12 k-points, bands at 4 k-points): 12 s on 4 vCPUs (AMD EPYC).", "r²SCAN+SOC single point with band energies (28 atoms, 12 k-points, with a search for the band edges over many further k-points): 49 s on 16 vCPUs (AMD EPYC).", "Together these used 35 vCPU-minutes.", "Of these, the runs added for a study of the band edges with spin–orbit coupling (methods run: r²SCAN, r²SCAN+SOC) used 23 vCPU-minutes.", "A calculation may also rest on runs that weren't added for it."]}}